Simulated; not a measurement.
{"formula": "Mg6Au5Zn", "space_group": "Immm", "property": "orbital make-up of the electronic states", "method": {"name": "r²SCAN, with Löwdin's projections of the states", "program": "our DFT code", "known_error": "In our tests on 61 crystals, our DFT code and VASP agreed within 0.05 eV on a centre and 1 point on a share nine times in ten, but another choice of orbitals often changes a share by 10 to 60% of itself, and typically moves a centre by 0.1 eV, or by 0.3 for an early metal's d and 0.7 for a metal's p."}, "notes": ["Our DFT code projects the states on free atoms' orbitals, made orthogonal by Löwdin's method, and our own script averages over energy, so counts and shares are approximate.", "A shell's centre is the mean energy of the middle 80% of its filled states, over all its element's atoms, and its marks are the means around their 10% and 90% points. Its count includes its share of the bonds, so a formally empty shell has one too.", "In our tests against measurement (in arXiv:1505.05245 and arXiv:2007.11150), r²SCAN put the d states of Zn and Cd 1.6 to 3.2 eV too high.", "Energies are from the Fermi level, and states are counted down to −12 eV, or −17 for Zn 3d. A shell may have gaps between its marks, so its centre is a mean and needn't be a level. Weight in a distant band can pull a mark far out, and the centre too.", "Densities of states are of both spins, and are converged to about 5%, except beside narrow peaks and in dips. Those at the Fermi level are averaged over about 0.1 eV, so beside a steep edge they take in its tail.", "These states are calculated without spin–orbit coupling, which would split Au 5d."], "caution": "Some of these results are doubtful; see the notes after them.", "structure": {"cell": {"a": 4.606, "b": 6.566, "c": 13.862}, "sites": [["Mg", "4g", 0, 0.2427, 0], ["Mg", "8l", 0, 0.2533, 0.3312], ["Au", "2b", 0, 0.5, 0.5], ["Au", "4i", 0, 0, 0.1685], ["Au", "4j", 0.5, 0, 0.3415], ["Zn", "2c", 0.5, 0.5, 0]], "relaxed_in": "r²SCAN", "starting_structure": "a calculated one from the Alexandria database"}, "values": {"filled_shells": {"Au 5d": {"electrons_per_atom": 9.8, "centre_eV": -5.13, "lower_mark_eV": -6.1, "upper_mark_eV": -4.1}, "Zn 3d": {"electrons_per_atom": 10.0, "centre_eV": -7.73, "lower_mark_eV": -7.8, "upper_mark_eV": -7.6}}, "states_at_the_fermi_level_per_eV_per_atom": 0.27, "mean_states_per_eV_per_atom_in_ranges_from_the_fermi_level": {"−1.5 to 0 eV": 0.28, "−0.3 to 0 eV": 0.27, "0 to 0.3 eV": 0.27, "0 to 1.5 eV": 0.26}, "shares_at_the_fermi_level_percent": {"Au 5d": 7, "the rest": 93}, "states_at_the_fermi_level_per_eV_per_atom_of_its_element": {"Au 5d": 0.043, "Zn 3d": 0.004}}, "ground_state": {"method": "r²SCAN", "program": "our DFT code", "energy_above_hull_meV_per_atom": 11, "magnetic_order": "none"}, "notes_on_the_results": {"notes": ["Within 1.5 eV of the Fermi level the density of states, per eV and atom and averaged over about 0.1 eV, is highest (0.30) at −1.10 eV. Within 1.5 eV of the Fermi level it is lowest (0.25) at +0.70 eV.", "The rest of the states lies in shells that aren't named, such as most elements' outer s, or in no orbital, as between the atoms. At the Fermi level it is so large that the named shells are a poor description. Most metals' empty p shells aren't projected on, so their neighbours' counts and shares take in part of that weight.", "The remaining notes are on the crystal's structure and ground state.", "The crystal's relaxation began in space group C2/m with 12 atoms in the primitive cell, and ended within 0.03 Å of the higher symmetry of space group Immm."]}, "run_times": {"this_property": ["Our DFT code, r²SCAN single point with density of states (12 atoms, 288 k-points, 1,815-point k-mesh for the density of states): 94 s on 16 vCPUs (AMD EPYC)."]}}